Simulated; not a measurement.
{"formula": "LiBiAs2O7", "space_group": "C2", "property": "effective masses", "method": {"name": "r²SCAN without spin–orbit coupling or phonons, as the bare bands' conductivity masses, averaged over each edge's carriers at 300 K", "program": "The DFT code and BoltzTraP2 26.3.1", "known_error": "Without spin–orbit coupling, masses in compounds of Tl, Pb, Bi, Po or At can be far off, and in our tests on two lead chalcogenides were about four times the measured ones or more."}, "notes": ["A carrier's mass is the harmonic mean over directions.", "The distance to the next band is the least at one k-point, among the states within 0.1 eV of the edge.", "Spin–orbit coupling on its heavy atoms can change the masses markedly.", "Coordinates of k are in the reciprocal axes of the conventional cell.", "The remaining notes are on the crystal's structure and ground state.", "With spin–orbit coupling a gap in r²SCAN is usually too narrow, so it needn't be nearer the real one than the gap without."], "values": {"electron_mass_mₑ": 0.96, "electron_masses_by_direction_mₑ": {"at 9° from [10−1]": 0.57, "along b": 1.3, "at 23° from the normal to the ab plane": 1.7}, "electron_density_of_states_mass_mₑ": 1.1, "effective_density_of_conduction_states_at_300_K_per_cm3": 2.7e+19, "conduction_bottom_at": "zone-boundary point k = (0, 0, 0.5)", "distance_to_the_next_conduction_band_eV": 1.06, "hole_mass_mₑ": 1.5, "hole_masses_by_direction_mₑ": {"at 20° from [101]": 0.97, "along b": 1.2, "along [10−1]": 5.2}, "hole_density_of_states_mass_mₑ": 2.7, "effective_density_of_valence_states_at_300_K_per_cm3": 1.1e+20, "valence_top_at": "near k = (0.62, 0, 0.21)", "distance_to_the_next_valence_band_eV": 0.75}, "structure": {"cell": {"a": 6.845, "b": 8.982, "c": 4.835, "beta": 99}, "sites": [["Li", "2a", 0, 0, 0], ["Bi", "2a", 0, 0.611, 0], ["As", "4c", 0.2326, 0.3191, 0.4157], ["O", "2b", 0, 0.3705, 0.5], ["O", "4c", 0.1212, 0.8072, 0.2721], ["O", "4c", 0.2206, 0.1614, 0.2292], ["O", "4c", 0.2254, 0.9703, 0.7669]], "relaxed_in": "r²SCAN", "starting_structure": "a calculated one from the Alexandria database"}, "ground_state": {"method": "r²SCAN", "program": "dft", "energy_above_hull_meV_per_atom": 44, "magnetic_order": "none"}, "notes_on_the_results": {"notes": ["The remaining notes are on the crystal's structure and ground state.", "Without spin–orbit coupling, a wide gap in r²SCAN of an oxide of Bi is typically within about 10% of the measured edge of absorption."]}, "run_times": {"this_property": ["r²SCAN single point with band energies, 2 runs (11 atoms, 75 k-points): 14 s (bands at 1 k-point) and 37 s (bands at 109 k-points) on 4 vCPUs (Intel Xeon).", "r²SCAN single point with band energies, 4 runs (11 atoms, 75 k-points): from 16 s to 20 s (both of those: bands at 320 k-points) on 16 vCPUs (Intel Xeon), summing to 71 s.", "BoltzTraP2, band interpolation and Boltzmann transport (11 atoms, 2 bands, 616 irreducible k-points): 7 s on 4 vCPUs (Intel Xeon).", "Together these used 23 vCPU-minutes."]}}